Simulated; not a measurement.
{"formula": "KCu2NbS4", "space_group": "Ama2", "property": "Bader charges", "method": {"name": "r²SCAN, with Bader's analysis of the density", "program": "our DFT code", "known_error": "In our tests on over 100 crystals, our DFT code's and VASP's mean charges of an element differed by 0.01 e in the median, and by about 0.3 e at most, in perchlorates, where our DFT code's match a calculation with all the electrons."}, "notes": ["Sites are numbered by element in the order of the structure's list, and are given only where an element's atoms differ by 0.05 e or more.", "A Bader charge is not an oxidation state: in a salt it's usually smaller, and in an alloy it also counts how the atoms share the space.", "Our own script averages the atoms' charges, and gives any maximum of the density on a bond between two like atoms of a non-metal or metalloid to those atoms.", "The remaining notes are on the crystal's structure and ground state.", "r²SCAN puts Cu's and Ag's filled d levels too high, so such a compound's gap is typically 0.6 to 1.1 eV too narrow, and can close."], "values": {"mean_charges_e": {"K": 0.88, "Cu": 0.48, "Nb": 1.78, "S": -0.9}, "charges_of_unlike_sites_e": {"S1": -0.99, "S2": -0.85, "S3": -0.89}, "mean_basin_volumes_Å3": {"K": 23.6, "Cu": 13.7, "Nb": 13.7, "S": 31.0}}, "structure": {"cell": {"a": 7.448, "b": 18.413, "c": 5.502}, "sites": [["K", "4b", 0.25, 0.1787, 0], ["Cu", "4a", 0, 0, 0.272], ["Cu", "4b", 0.25, 0.3957, 0.2525], ["Nb", "4b", 0.25, 0.3887, 0.7524], ["S", "4b", 0.25, 0.2917, 0.4938], ["S", "4b", 0.25, 0.494, 0.5174], ["S", "8c", -0.0007, 0.1053, 0.4992]], "relaxed_in": "r²SCAN", "starting_structure": "a calculated one from the Materials Project"}, "ground_state": {"method": "r²SCAN", "program": "our DFT code", "energy_above_hull_meV_per_atom": 0, "magnetic_order": "none"}, "run_times": {"this_property": ["Our DFT code, r²SCAN single point with Bader charges (16 atoms, 135 k-points): 53 s on 4 vCPUs (AMD EPYC)."]}}